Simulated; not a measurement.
{"formula": "TaNi4B2", "space_group": "Cmmm", "property": "optical response and colour of a metal", "method": {"name": "r²SCAN", "program": "dft", "known_error": "In our tests on 21 metals, its reflectance near 633 nm missed the measured one by 4 percentage points in the median, but by 19 to 28 in copper, TiN and AuAl₂, and in an earlier test by 38 in VN."}, "notes": ["The spectrum is that of independent particles, without local fields or spin–orbit coupling. The free electrons' damping isn't calculated, but taken as 0.1 eV. The transitions between bands are smeared by 0.1 eV, and their lifetimes, which would smooth peaks and dips, are left out.", "A reflectance is a flat surface's at normal incidence, and the colour is that of its mirror reflection in daylight. They and ε are means over polarisations. The film is free-standing and has that mean ε, and the sunlight is AM1.5G. The sphere is far smaller than the wavelength, and a value for a range is a mean over photon energy.", "These are the figures of the magnetic order that is given, and can change much with that order. The plasma energy and colour can be far off if the moments are false.", "The lowest plasmon is taken as the first energy at which ε₁ rises through zero with an ε₂ under 2, or under 5 if that zero is sharp. The strongest peak of energy loss can lie far higher. Over 8 eV ε₁ often grazes zero, so the plasmon can be many eV wide, and another zero could have counted. Its energy hasn't been tested against measurement."], "caution": "The crystal's structure or ground state is in some doubt; see the notes after the results.", "structure": {"cell": {"a": 3.356, "b": 12.194, "c": 3.353}, "sites": [["Ta", "2a", 0, 0, 0], ["Ni", "4i", 0, 0.3267, 0], ["Ni", "4j", 0, 0.1735, 0.5], ["B", "4j", 0, 0.4285, 0.5]], "relaxed_in": "r²SCAN", "starting_structure": "a calculated one from the Alexandria database"}, "values": {"unscreened_plasma_energy_of_free_electrons_eV": 5.07, "least_unscreened_plasma_energy_over_polarisations_eV": 4.98, "polarisation_of_plasmon_and_onset": "none, as they are those of the mean ε", "lowest_plasmon_eV": 20.21, "interband_onset_eV": null, "reflectance_percent": {"450 nm": 56, "550 nm": 62, "633 nm": 64, "650 nm": 64}, "permittivity_at_633_nm": {"ε1": -8.8, "ε2": 23}, "interband_ε2": {"0.5 eV": 104, "0.75 eV": 63, "1 eV": 42, "1.25 eV": 30, "1.5 eV": 25, "2 eV": 22, "3 eV": 13, "5 eV": 7.2}, "plasmonic_quality_−ε1/ε2_at_633_nm": 0.38, "colour_CIELAB": {"L*": 83, "a*": -1, "b*": 6, "C*": 6}, "sunlight_absorbed_by_an_opaque_piece_percent": 33, "daylight_through_a_10_nm_film_percent": 21, "width_of_hyperbolic_range_eV": 0.0, "absorption_of_a_small_sphere_in_water_um2_per_um3": {"400 to 700 nm": 16, "700 to 1350 nm": 4.2}, "mean_interband_ε2_from_800_to_2500_nm": 48}, "ground_state": {"method": "r²SCAN", "program": "dft", "energy_above_hull_meV_per_atom": 69, "magnetic_order": "ferromagnetic", "kind_of_order_is_decided_in_this_method": false}, "notes_on_the_results": {"notes": ["The free electrons' plasma energy is 5.07 eV (5.1 along a, 5.0 along b and 5.2 along c). The mean ε₁ first rises through zero at 5.06 eV, but with an ε₂ of 7.1 that is too damped to count as a plasmon. The lowest zero that is sharp, or has little loss, is the plasmon at 20.21 eV.", "The mean ε₂ of the transitions between bands is already over 1 at 0.3 eV, the lowest energy that is looked at, so no onset is given. A clear window, in which it stays under 1 just above the plasmon, is looked for only where the plasmon lies under 5 eV.", "At 633 nm, depending on the polarisation, it reflects 62% along a, 66% along b and 63% along c, a contrast of 4 points.", "The absorption of a small sphere of it in water has no strong, clear peak between 0.5 and 5 eV, but rises to 61 μm² per μm³ by 5 eV. The sphere's plasmon needs ε₁ near −3.5 and a small ε₂.", "From 6.60 eV to 7.37 eV, ε₁ is negative for one polarisation and positive for another, and that is the widest of several such stretches. But to count as hyperbolic it has to be larger in size than ε₂ in both, and no such range is 0.05 eV wide. Within that stretch it comes nearest at 7.16 eV, where ε is 0.76 + 5.9i along a, −1.0 + 4.9i along b and −0.26 + 7.0i along c.", "The remaining notes are on the crystal's structure and ground state.", "The magnetic order is undecided, since the lowest states are too close to rank with confidence. DFT often gives a metal weak moments that the real one lacks, so this one's may not be real."]}, "run_times": {"this_property": ["r²SCAN single point with independent-particle optics (7 atoms, 1,280 k-points, 97 bands, k·p interpolation between the k-points, spin-polarised): 63 s on 16 vCPUs (AMD EPYC)."]}}